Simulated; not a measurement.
{"formula": "Mg3N2", "space_group": "Ia-3", "property": "phonon spectrum", "method": {"name": "harmonic phonons by finite displacements in r²SCAN", "program": "The DFT code for the forces and phonopy 4.13 for the interpolation, with our own scripts for the force constants and sums", "known_error": "In our tests of r²SCAN on insulators without moments, the highest optical frequency at Γ, without any longitudinal shift, was typically 1.3% from the measured one (91 crystals) and the entropy at 298 K 1.2% (62), with nine in ten within about 6 and 4%, but one soft polar mode was 30% too low."}, "notes": ["The force constants are from frozen waves at 3 distinct wavevectors, on a superlattice that is at least 17 Å across.", "The LO–TO splitting is from Born charges and ε∞ found by perturbation theory with r²SCAN.", "The optical frequencies at Γ are without the shift of the longitudinal modes.", "The sums over the modes are given whether or not the crystal survives to each temperature, and leave out anharmonicity and thermal expansion.", "An instability between the calculated wavevectors could be missed, as could a weak one to a uniform strain.", "The Debye temperature is that of a Debye spectrum with the same mean frequency, and can lie far from the usual one, which rests on the sound waves.", "The dispersion's lines are in the reciprocal axes of the conventional cell, and run from Γ up to the wave that doubles the primitive cell. A point with * is interpolated, which is least sure for the lowest branches, and can make a real mode imaginary. At ζ = 0 the longitudinal modes have their shift for that direction. Only the lowest and the highest modes are listed, and … stands for the rest.", "The remaining notes are on the crystal's structure and ground state.", "The gap in r²SCAN is typically 20 to 30% too narrow, by our tests."], "structure": {"cell": {"a": 9.932}, "sites": [["Mg", "48e", 0.0978, 0.139, 0.6323], ["N", "8a", 0, 0, 0], ["N", "24d", 0.2808, 0, 0.25]], "relaxed_in": "r²SCAN", "starting_structure": "a calculated one from the Materials Project"}, "values": {"has_imaginary_modes": false, "highest_frequency_cm-1": 678, "optical_frequencies_at_gamma_cm-1": [208, 208, 208, 213, 214, 219, 219, 219, 224, 224, 224, 236, 236, 236, 236, 236, 238, 238, 238, 250, 250, 250, 250, 250, 256, 256, 256, 267, 267, 267, 272, 272, 287, 287, 287, 287, 287, 325, 344, 348, 348, 348, 352, 352, 352, 355, 355, 355, 366, 366, 366, 384, 385, 385, 385, 390, 390, 390, 411, 411, 411, 419, 419, 420, 420, 420, 430, 430, 430, 455, 455, 455, 455, 455, 455, 469, 485, 485, 485, 488, 488, 488, 498, 498, 500, 500, 500, 502, 502, 502, 509, 509, 509, 511, 511, 511, 522, 534, 534, 539, 539, 539, 566, 578, 578, 578, 589, 589, 589, 620, 620, 621, 621, 621, 626, 626, 626], "highest_longitudinal_frequency_at_gamma_cm-1": 678, "frequencies_at_zone_boundary_cm-1": {"N": [122, 122, 133, 133, 167, 167, 198, 198, 200, 200, 204, 204, 208, 208, 222, 222, 230, 230, 236, 236, 239, 239, 253, 253, 260, 260, 265, 265, 272, 272, 282, 282, 285, 285, 294, 294, 301, 301, 311, 311, 322, 322, 326, 326, 332, 332, 350, 350, 357, 357, 368, 368, 374, 374, 381, 381, 390, 390, 400, 400, 409, 409, 419, 419, 422, 422, 424, 424, 434, 434, 436, 436, 444, 444, 452, 452, 457, 457, 463, 463, 473, 473, 485, 485, 489, 489, 494, 494, 497, 497, 509, 509, 512, 512, 516, 516, 518, 518, 528, 528, 538, 538, 547, 547, 558, 558, 570, 570, 582, 582, 601, 601, 607, 607, 626, 626, 640, 640, 663, 663], "H": [154, 154, 163, 166, 166, 166, 183, 183, 183, 189, 190, 190, 210, 210, 210, 218, 218, 218, 241, 241, 248, 248, 248, 251, 251, 251, 255, 255, 255, 276, 276, 276, 293, 293, 293, 301, 301, 303, 303, 303, 322, 322, 322, 325, 334, 334, 334, 351, 360, 360, 368, 369, 369, 369, 372, 372, 402, 402, 402, 414, 414, 414, 426, 426, 426, 437, 439, 440, 440, 445, 445, 445, 449, 449, 449, 461, 461, 467, 467, 467, 471, 471, 471, 472, 478, 478, 478, 492, 508, 508, 508, 509, 509, 510, 510, 510, 516, 516, 516, 532, 542, 542, 542, 548, 548, 548, 570, 570, 572, 572, 587, 587, 587, 596, 656, 656, 656, 658, 658, 658]}, "dispersion_cm-1": {"(ζ, 0, 0)": {"ζ = 0": [0, 0, 0, 208, 208, 209, 213, 214, 219, 219, 219, 224, 224, 224, 236, 236, 236, 236, 238, 238, 238, 239, 250, 250, 250, 250, 250, 256, 256, 256, "…", 589, 589, 589, 620, 620, 620, 621, 621, 626, 626, 626, 678], "ζ = 1/2*": [93, 93, 148, 176, 179, 182, 186, 188, 194, 194, 199, 217, 218, 221, 221, 221, "…", 641, 645, 646, 647, 670], "ζ = 1": [154, 154, 163, 166, 166, 166, 183, 183, 183, 189, 190, 190, 210, 210, 210, 218, 218, 218, 241, 241, 248, 248, 248, 251, 251, 251, 255, 255, 255, 276, 276, 276, 293, 293, 293, 301, 301, "…", 572, 572, 587, 587, 587, 596, 656, 656, 656, 658, 658, 658]}, "(ζ, ζ, 0)": {"ζ = 0": [0, 0, 0, 208, 208, 209, 213, 214, 219, 219, 219, 224, 224, 224, 236, 236, 236, 236, 238, 238, 238, 239, 250, 250, 250, 250, 250, 256, 256, 256, "…", 589, 589, 589, 620, 620, 620, 621, 621, 626, 626, 626, 678], "ζ = 1/4*": [62, 68, 108, 178, 182, 187, 189, 205, 207, 210, 212, 216, 217, 223, 225, "…", 624, 636, 636, 645, 674], "ζ = 1/2": [122, 122, 133, 133, 167, 167, 198, 198, 200, 200, 204, 204, 208, 208, 222, 222, 230, 230, 236, 236, 239, 239, 253, 253, 260, 260, 265, 265, 272, 272, "…", 601, 601, 607, 607, 626, 626, 640, 640, 663, 663]}, "(ζ, ζ, ζ)": {"ζ = 0": [0, 0, 0, 208, 208, 209, 213, 214, 219, 219, 219, 224, 224, 224, 236, 236, 236, 236, 238, 238, 238, 239, 250, 250, 250, 250, 250, 256, 256, 256, "…", 589, 589, 589, 620, 620, 620, 621, 621, 626, 626, 626, 678], "ζ = 1/2*": [142, 142, 142, 142, 143, 143, 143, 143, 213, 213, 213, 213, 218, 218, 218, 218, 248, 248, 248, 248, 255, 255, 255, 255, 269, 269, 269, 269, 270, 270, 270, 270, 277, 277, 277, 277, 309, 309, 309, 309, 322, 322, 322, 322, 339, 339, 339, 339, 367, 367, 367, 367, 374, 374, 374, 374, 397, 397, 397, 397, "…", 535, 535, 535, 535, 567, 567, 567, 567, 595, 595, 595, 595, 610, 610, 610, 610, 653, 653, 653, 653], "ζ = 1": [154, 154, 163, 166, 166, 166, 183, 183, 183, 189, 190, 190, 210, 210, 210, 218, 218, 218, 241, 241, 248, 248, 248, 251, 251, 251, 255, 255, 255, 276, 276, 276, 293, 293, 293, 301, 301, "…", 572, 572, 587, 587, 587, 596, 656, 656, 656, 658, 658, 658]}}, "density_of_states": {"bin_width_cm-1": 40, "percent_of_modes": [0, 0, 1, 2, 4, 9, 10, 7, 6, 9, 10, 9, 13, 6, 6, 4, 3]}, "mean_frequency_cm-1": 393, "mean_frequency_by_element_cm-1": {"Mg": 334, "N": 482}, "debye_temperature_of_the_mean_frequency_K": 754, "widest_gap_cm-1": 0, "zero_point_energy_meV_per_atom": 73.1, "vibrational_free_energy_meV_per_atom": {"50 K": 73, "100 K": 73, "200 K": 68, "298 K": 56, "600 K": -14, "1000 K": -162}, "vibrational_entropy_J_per_K_mol_atoms": {"50 K": 0.2, "100 K": 1.9, "200 K": 8.1, "298 K": 14.5, "600 K": 29.3, "1000 K": 41.4}, "isochoric_heat_capacity_J_per_K_mol_atoms": {"50 K": 0.8, "100 K": 4.8, "200 K": 13.6, "298 K": 18.4, "600 K": 23.0, "1000 K": 24.2}, "isochoric_specific_heat_at_298_K_J_per_g_K": 0.912, "mean_on_site_force_constant_N_per_m": {"Mg": 179, "N": 203}, "rms_displacement_along_one_axis_at_298_K_Å": {"Mg": 0.07, "N": 0.068}, "rms_displacement_along_one_axis_at_0_K_Å": {"Mg": 0.049, "N": 0.053}}, "measured": ["The measured standard entropy is 15.02 J/(K·mol of atoms), at 298.15 K, from the low-temperature heat capacity (Parkinson, thesis, 2026).", "A measured entropy includes any share of the spins and of the conduction electrons, and what expansion adds, which a value at a fixed volume leaves out.", "Measured: heat capacity 104.56 J/(mol K) (298 K).", "Measured: heat capacity 20.92 J/(K·mol of atoms) (298 K).", "Measured: standard entropy 88 J/(mol K), or 17.6 J/(K·mol of atoms) (cubic).", "Measured: standard entropy 87.9 J/(mol K) (298 K).", "Measured: standard entropy 18 J/(K·mol of atoms)."], "ground_state": {"method": "r²SCAN", "program": "dft", "energy_above_hull_meV_per_atom": 0, "magnetic_order": "none"}, "notes_on_the_results": {"notes": ["The zone's boundary is listed only where a wave doubles the cell. The softest mode there has 74% of its kinetic energy on Mg and 26% on N, and moves the atoms mostly across the wavevector.", "The spectrum has no gap wider than 6 cm⁻¹."]}, "run_times": {"this_property": ["r²SCAN single point (40 atoms, 4×4×4 k-mesh): 13 s on 4 vCPUs (AMD EPYC).", "r²SCAN single point, 49 runs: from 26 s (40 atoms, 4×4×4 k-mesh) to 73 s (80 atoms, 32 k-points) on 16 vCPUs (AMD EPYC), summing to 41 min.", "r²SCAN DFPT permittivity and Born charges with their ground state (40 atoms, 32 k-points, further k-points of its own for the field's response): 37 s on 16 vCPUs (AMD EPYC).", "phonopy, phonon spectrum and thermal properties from given force constants (40 atoms): 7 s on 4 vCPUs (AMD EPYC).", "phonopy, phonon density of states from given force constants (40 atoms): 4 s on 4 vCPUs (AMD EPYC).", "phonopy, phonon dispersion from given force constants (40 atoms): 3 s on 4 vCPUs (AMD EPYC).", "Together these used 11 vCPU-hours."]}}